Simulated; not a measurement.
{"subject": "Diffusion of one Ta adatom on Au(100)", "series": ["Adatoms on Au(100), in which the adatom changes", "Ta adatoms on metals' fcc (100) faces, in which the substrate's metal changes"], "substrate": "The cell has Au₈₀ and one adatom, in 11.60 × 11.60 Å at 90°, and is 23.7 Å high. It was cut from the fcc crystal (a = 4.101 Å in r²SCAN+rVV10), with close-packed rows along x, and its lowest 32 atoms are held. The clean slab was relaxed in each semilocal method, also from one random shake, which found nothing lower by over 0.02 eV. No other reconstruction was tried, whatever the real face does.", "method": {"r²SCAN+rVV10": "Plane-wave PAW in the DFT code, with a cutoff of 450 eV (the middle of a smooth one), 3 × 3 k-points centred on Γ, Gaussian smearing of 0.15 eV extrapolated to zero, and a dipole correction. Spin is collinear, with a free moment. Each site and saddle is converged to 0.03 eV/Å on DFT's own forces, and each saddle's DFT curvature along its path is negative or nearly zero, unless a doubt says otherwise. Forces had an SCF tolerance of 1e-6 eV an atom, which is looser than the default. Each energy had the default, and the program's search for lower electronic states.", "PBEsol": "Converged in the same way at its own lattice constant (-0.4%), with a cutoff of 420 eV. Its points began at r²SCAN+rVV10's, and it had no search of its own for other sites or paths.", "RPBE": "Converged in the same way at its own lattice constant (+2.4%), with a cutoff of 420 eV. Its points began at r²SCAN+rVV10's, and it had no search of its own for other sites or paths.", "search": "The learned potential PET-MAD-S v1.6.0 and then PET-OMAD-S v1.0.0, corrected to this case's 5 r²SCAN+rVV10 points, proposed the structures. From 5 unlike places it found 0 sites and traced 0 paths between sites. Exchange with the surface's atoms isn't covered. Every energy here is DFT's, but which sites a saddle joins, and the stability of each point in other directions, rest on that corrected potential.", "left_out": "The energies have no zero-point or thermal part, and no spin–orbit coupling. The cell is neutral, and the surface has no defects but those named."}, "known_errors": ["Against 87 measured barriers on flat faces, mostly of metals, r²SCAN+rVV10's median error is 26% (0.08 eV), more often too high than too low, which misses our mark of 20%. Between cases that share an adatom or a substrate and differ by over 0.1 eV, it has the right order in 169 of 186 pairs, with a mean error of 47% of the mean difference. The measurements have errors too, and those of different laboratories sometimes differ severalfold. On the 67 that all three have, the median errors are 25% in r²SCAN+rVV10, 26% in PBEsol and 19% in RPBE.", "Against 26 measured adsorption energies of metal atoms, nearly all on metals, r²SCAN+rVV10's median error is 26% (0.53 eV; always guessing the measured median gives 15%), and it binds too strongly in 21. That misses our mark of 10%.", "A harder search from other starts, begun on another potential, was made for 24 random cases of this sort. It changed none of 31 barriers by over 0.03 eV, and 2 more had a value in only one of the searches. Rearranged structures are only met by chance, and it met one over 0.1 eV below the usual search's lowest in 1 of those cases. In one its lowest site was 1.6 eV (20%) higher.", "In 15 random cases on flat metals, two more layers with a finer k-mesh and more vacuum changed barriers by a mean of 0.01 eV (2% of their mean size) and at most 0.03 eV, and adsorption energies by a mean of 0.04 eV (1% or less of their mean size) and at most 0.14 eV. In 1 case the larger cell gave no barrier. In one more the two cells' lowest sites were unlike structures, 2.8 eV apart.", "In 11 random cases on flat metals, a wider cell changed barriers by a mean of 0.01 eV (3% of their mean size) and at most 0.07 eV, and adsorption energies by a mean of 0.04 eV (1% of their mean size) and at most 0.11 eV. In one more the two cells' lowest sites were unlike structures, 1.1 eV apart."], "meanings": "An adsorption energy is from the clean slab and the free atom, and is negative where the atom binds. A barrier for hopping is the highest saddle on the lowest route that was found from the adatom's lowest site to a copy of it, less that site's energy. A structure counts as rearranged, and not as a site, if an atom of the slab has left its place, or if the adatom lies over 2 Å below where it would touch the slab from above (by covalent radii).", "energies_eV": {"adsorption energy in the rearranged structure": {"r²SCAN+rVV10": -6.957, "PBEsol": -7.718, "RPBE": -6.385}}, "not_found": ["r²SCAN+rVV10 has no barrier for hopping in the easiest direction, as the starts that were followed sank or reacted on the learned potential. That is no proof that DFT has no site on the surface."], "agreement_between_methods": ["They agree on the sign of each energy that more than one of them gives."], "sites_and_saddles_in_r²SCAN+rVV10": {"rearranged structure": {"nearest_neighbours_A": "1 Au at 2.59, 2 Au at 2.72, 1 Au at 2.73, 2 Au at 2.77, 1 Au at 2.80, 2 Au at 2.98", "height_over_the_clean_slab's_outermost_atom_A": -0.18, "most_displaced_atom_of_the_slab": "Au, by 2.47 Å, with its neighbours 1 Ta at 2.59, 2 Au at 2.73 Å", "adatom's_Bader_charge_e": 1.73, "adatom's_Hirshfeld_moment_muB": 0.0, "change_in_the_work_function_eV": -0.11, "atoms_around_the_adatom_A": "Ta 0.00 0.00 0.00; Au -1.29 1.29 1.84; Au -0.03 -2.71 0.25; Au 2.71 0.03 0.25; Au -1.45 1.45 -1.80; Au 1.42 1.47 -1.87; Au -1.47 -1.42 -1.87; Au 1.43 -1.43 -1.93; Au -2.96 -0.19 0.28; Au 0.19 2.96 0.28; Au -0.02 0.02 -3.95; Au 2.85 -2.85 0.20; Au -2.94 2.94 0.23; Au 2.99 2.91 0.22; Au -2.91 -2.99 0.22"}}, "clean_surface": {"work_function_eV": {"r²SCAN+rVV10": 5.12, "PBEsol": 5.16, "RPBE": 4.89}, "top_layer's_d_band_centre_from_the_Fermi_level_eV": {"r²SCAN+rVV10": {"Au": -3.55}}}, "free_atom": {"moment_muB": {"r²SCAN+rVV10": 3.0, "PBEsol": 3.0, "RPBE": 3.0}}, "run_times": ["r²SCAN+rVV10 relaxation of a bulk metal in the DFT code (1 atoms): 8 s on 8 vCPUs (AMD EPYC).", "r²SCAN+rVV10 relaxation of a clean slab (80 atoms): 464 s on 16 vCPUs (AMD EPYC).", "search for sites and paths on the learned potential PET-MAD-S v1.6.0 (81 atoms): 138 s on 8 vCPUs (Intel Xeon).", "r²SCAN+rVV10 single points that steer the search in the DFT code, 2 runs (81 atoms): 19 to 21 s each on one H100.", "search for sites and paths on the learned potential PET-OMAD-S v1.0.0, corrected to the DFT points so far, 3 runs (81 atoms): 34 to 118 s each on 8 vCPUs (Intel Xeon).", "r²SCAN+rVV10 points that settle a minimum, and its search for lower states, in the DFT code (81 atoms): 51 s on one H100.", "r²SCAN+rVV10 single point of a clean slab, with the search for lower states, in the DFT code (80 atoms): 709 s on 16 vCPUs (Intel Xeon).", "r²SCAN+rVV10 states of a free atom in the DFT code (1 atoms): 49 s on 8 vCPUs (AMD EPYC).", "PBEsol relaxation of a bulk metal in the DFT code (1 atoms): 7 s on 8 vCPUs (AMD EPYC).", "PBEsol relaxation of a clean slab, 2 runs (80 atoms): 29 to 380 s each on 16 vCPUs (AMD EPYC, Intel Xeon).", "PBEsol single point of a clean slab, with the search for lower states, in the DFT code (80 atoms): 315 s on 16 vCPUs (Intel Xeon).", "PBEsol states of a free atom in the DFT code (1 atoms): 16 s on 8 vCPUs (AMD EPYC).", "PBEsol points that settle a minimum, and its search for lower states, in the DFT code (81 atoms): 37 s on one H100.", "RPBE relaxation of a bulk metal in the DFT code (1 atoms): 7 s on 8 vCPUs (AMD EPYC).", "RPBE relaxation of a clean slab, 2 runs (80 atoms): 28 to 1,158 s each on 16 vCPUs (AMD EPYC, Intel Xeon).", "RPBE single point of a clean slab, with the search for lower states, in the DFT code (80 atoms): 595 s on 16 vCPUs (Intel Xeon).", "RPBE states of a free atom in the DFT code (1 atoms): 17 s on 8 vCPUs (AMD EPYC).", "RPBE points that settle a minimum, and its search for lower states, in the DFT code (81 atoms): 62 s on one H100."]}